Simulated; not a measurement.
{"formula": "LaCuO2", "space_group": "P6_3/mmc", "property": "Seebeck coefficient against doping and temperature", "of": {"carriers": "electrons"}, "method": {"name": "Boltzmann equation at a constant relaxation time, on r²SCAN's bands with spin–orbit coupling", "program": "The DFT code and BoltzTraP2 26.3.1", "known_error": "In our only tests with gaps over 1 eV in r²SCAN, on three oxides and TiCoSb, whose gaps reach 2.2 eV, it fell short of all 14 measured coefficients, typically by a third. Our checks add no k-points between the lines that a note describes, so a value can occasionally be off by several times what they show, above all where many bands cross near an edge, as in a supercell."}, "notes": ["Each mass is that of one parabolic band with as many electrons and the same conductivity or Seebeck coefficient.", "The values without an axis are for grains of all orientations side by side.", "While one sign of carrier conducts, the coefficient depends on how the relaxation time changes with energy, and not on its length. The second set of values has scattering in proportion to the density of states, which in doped crystals missed measurements by more, nearly always falling short, and sometimes had the wrong sign.", "The highest power factor is sought among the dopings of 10¹⁷ to 10²¹ per cm³ that give the coefficient the carriers' own sign, and leave the Fermi level within 0.5 eV of the gap.", "Doping only moves the Fermi level in the static crystal's bands, which is crude at 10²¹ per cm³. Phonon drag and polarons are left out, and whether the crystal can be so doped or so heated isn't calculated.", "The remaining notes are on the crystal's structure and ground state.", "r²SCAN binds monovalent Cu in oxides too weakly against divalent Cu and the metal, by about 0.1 eV for each Cu atom in our test against measurement. So it makes Cu₂O unstable against CuO and Cu, though the real one is stable.", "r²SCAN puts Cu's and Ag's filled d levels too high, so such a compound's gap is typically 0.8 to 1.5 eV too narrow, and can close."], "structure": {"cell": {"a": 3.851, "c": 11.267}, "sites": [["La", "2a", 0, 0, 0], ["Cu", "2c", "1/3", "2/3", 0.25], ["O", "4f", "1/3", "2/3", 0.0907]], "relaxed_in": "r²SCAN", "starting_structure": "a calculated one from the Open Quantum Materials Database"}, "values": {"net_doping_per_cm3": [1e+18, 1e+19, 1e+20, 1e+21], "seebeck_coefficient_microvolt_per_K": {"300 K": [-612, -415, -225, -81], "600 K": [-707, -509, -313, -134], "900 K": [-754, -556, -358, -168]}, "seebeck_coefficient_with_scattering_by_density_of_states_microvolt_per_K": {"300 K": [-556, -359, -170, -47], "600 K": [-651, -453, -259, -99], "900 K": [-707, -509, -313, -134]}, "seebeck_coefficient_by_axis_microvolt_per_K": {"a": {"300 K": [-608, -411, -220, -74], "600 K": [-699, -501, -305, -126], "900 K": [-746, -548, -350, -161]}, "c": {"300 K": [-625, -428, -239, null], "600 K": [-728, -530, -334, null], "900 K": [null, null, null, null]}}, "conductivity_over_relaxation_time_1e18_per_ohm_m_s": {"300 K": [0.031, 0.31, 3.0, 26], "600 K": [0.027, 0.27, 2.7, 24], "900 K": [0.024, 0.24, 2.4, 22]}, "conductivity_over_relaxation_time_by_axis_1e18_per_ohm_m_s": {"a": {"300 K": [0.034, 0.34, 3.4, 27], "600 K": [0.029, 0.29, 2.9, 25], "900 K": [0.025, 0.25, 2.5, 22]}, "c": {"300 K": [0.023, 0.23, 2.3, null], "600 K": [0.024, 0.24, 2.4, null], "900 K": [null, null, null, null]}}, "fermi_level_above_the_conduction_band_bottom_eV": {"300 K": [-0.12, -0.06, 0.01, 0.12], "600 K": [-0.3, -0.18, -0.05, 0.11], "900 K": [-0.5, -0.32, -0.14, 0.07]}, "conductivity_mass_in_electron_masses": {"300 K": [0.92, 0.92, 0.94, 1.1], "600 K": [1.0, 1.0, 1.0, 1.2], "900 K": [1.2, 1.2, 1.2, 1.3]}, "seebeck_mass_in_electron_masses": {"300 K": [2.5, 2.5, 2.6, 2.8], "600 K": [2.6, 2.6, 2.6, 2.6], "900 K": [2.5, 2.5, 2.5, 2.4]}, "highest_power_factor_over_relaxation_time_1e10_W_per_m_K2_s": {"300 K": 19, "600 K": 45, "900 K": 63}, "doping_at_that_power_factor_per_cm3": {"300 K": 4e+20, "600 K": 7e+20, "900 K": 1e+21}, "seebeck_coefficient_at_that_power_factor_microvolt_per_K": {"300 K": -127, "600 K": -156, "900 K": -171}, "gap_of_these_bands_eV": 2.69}, "ground_state": {"method": "r²SCAN", "program": "dft", "energy_above_hull_meV_per_atom": 19, "magnetic_order": "none"}, "notes_on_the_results": {"notes": ["The bands have a gap of 2.69 eV, against a gap of 2.75 eV without spin–orbit coupling. r²SCAN puts empty f bands too low and filled ones too high, so these results would be unreliable if the narrow f bands of La lay near a band edge, which this calculation doesn't tell.", "Within 0.3 eV of their bottom, the conduction bands have minima at M (3 valleys). Valleys with a barrier of under 15 meV between them count as one. Where two bands cross, the interpolation can make the crossing look like a valley.", "The sums count the calculated bands' states within 1.2 eV of the band edges, with BoltzTraP2's limit on the Fermi function's argument (fd._FD_XMAX) set to 60. For the second set, our script finds the mean squared velocity at each energy in bins of 0.005 meV, on up to eight randomly shifted k-meshes.", "BoltzTraP2 interpolated the bands from 324 k-points that symmetry leaves distinct, and misses further points near the edges by about 1 meV. The crystal's lattice planes lie up to 11.3 Å apart, so each k-point near a band edge was put on a line of 16 across the zone, at right angles to those planes. As a check, the sums were repeated with lines of half as many, and with a Fourier series that is smoother from one line to the next, each time with other random shifts. That changes the given tables of Seebeck coefficients and conductivities by 4% or less, with a coefficient's size taken as at least 86 μV/K and at most 500. Any that it changes by over 5%, or doesn't give, is null, as is an axis's coefficient wherever its conductivity is. So is any mass or power factor that rests on one, or itself changes by over 10%, or whose best doping isn't settled."]}, "run_times": {"this_property": ["r²SCAN+SOC single point with band energies, 2 runs (8 atoms, 72 k-points): 9 s (bands at 42 k-points) and 20 s (bands at 139 k-points) on 16 vCPUs (AMD EPYC).", "r²SCAN+SOC single point with band energies (8 atoms, 72 k-points, bands at 181 k-points): 2.3 min on 4 vCPUs (Intel Xeon).", "BoltzTraP2, band interpolation and Boltzmann transport, 3 runs (8 atoms, 10 bands): from 29 s (180 irreducible k-points) to 33 s (324 irreducible k-points) on 4 vCPUs (AMD EPYC), summing to 91 s.", "BoltzTraP2, band interpolation and search for valleys (8 atoms, 10 bands, 149 irreducible k-points): 3 s on 4 vCPUs (AMD EPYC).", "Together these used 23 vCPU-minutes."]}}